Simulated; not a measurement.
{"material": "Two layers of MoSe₂, parallel, under a vertical pressure of 0.5 GPa", "series": ["Two layers of MoSe₂, parallel: the vertical pressure changes"], "method": "Plane-wave PAW DFT in VASP, with static nuclei and a dipole correction, for a free-standing stack. It's relaxed in r²SCAN+rVV10 at 380 eV and 12×12 k-points, and again in each of rev-vdW-DF2, optB86b-vdW and LDA, on that method's own lattice. The lattice is the lone layer's. HSE06-D3(BJ) gives single points on the r²SCAN+rVV10 structures, at 350 eV and 9×9 k-points. Levels are generalised Kohn–Sham ones, on the mesh and the lines of symmetry, or for HSE06 on its mesh and at the main method's edges and valleys. Spin–orbit coupling is left out unless it's named, and starts with spin were tried in r²SCAN+rVV10. Each layer's type of structure is assumed, and it may never have been made in that form. The whole upper layer is shifted along the cell's long diagonal, and at each shift only its mean place in the plane is held. Each stacking keeps its symmetry, which in the hollows is threefold. Barriers and stresses are read from a Fourier series through those energies and slopes. The pressure is a constant force on the outermost atoms, whose work the energies include. Real bilayers switch by moving their walls, so the barrier gives no coercive field. The FFT grids are set by hand, so that compared runs share them, and VASP warns wherever one is under its accurate size.", "definitions": "In the eclipsed stacking the facing anions lie over each other, and the hollow ones are a third and two thirds of the cell's long diagonal from it. A stacking's letters are its planes' sites from the bottom, with capitals for the anions and a space between layers. Two layers are parallel if the sites run the same way from the first plane of each to its second. The binding energy is against the layers alone on the same lattice, per area of one interface, and a spacing is between the facing planes of atoms. The potential's step is the electrostatic potential in the vacuum above less that below, and so is positive where the dipole points up. An electron's vacuum level is that much higher below than above. The polarisation is the dipole per area, which is ε₀ times the step. The moved electrons are those that cross the middle of a gap as the layers are put together.", "known_errors": ["Against measurements, r²SCAN+rVV10's mean absolute error, as a share of their mean, is 16% for the steps of BN's and four dichalcogenides' parallel stacks of 2 to 6 layers (chiefly Wang et al., arXiv:2108.07659, and Cao et al., arXiv:2407.20303; 14 values, mostly too low; 18% in changes between like cases, with 13 of 16 the right way; mark met); 2.8% for a BN bilayer's steps up to 1.7 GPa (arXiv:2609.30491; 5 values, mostly too high; 13% in changes between like cases, with 10 of 10 the right way; mark met); 6% for the splittings at K between the layers of WSe₂ (2 values; 36% in changes between like cases, with 1 of 1 the right way; mark met); 7% for bilayers' shear modes (10 values, mostly too low; 29% in changes between like cases, with 4 of 4 the right way; mark met); 6% for their breathing modes (7 values, mostly too low; 48% in changes between like cases, with 5 of 5 the right way; mark met); 51% for a shear wall's width in WS₂ (Weston et al., arXiv:1911.12664, who don't define it; 1 value, too high; mark missed); 0.3% for hexagonal layers' lattice constants, against their bulk crystals' (11 values, mostly too high; 2.2% in changes between like cases, with 53 of 53 the right way; mark met); 1.6% for the distances between layers' middles, against their bulk crystals' (13 values, mostly too high; 3.4% in changes between like cases, with 67 of 67 the right way; mark met). The marks are our own, and were set beforehand.", "Barriers and binding energies weren't checked against measurements. In an early sample of these bilayers, the bridge's energy differs from the RPA's by 6% (40 cases, and 30% at worst) in r²SCAN+rVV10, and by 77% (40 cases, mostly above, and 124% at worst) in HSE06-D3(BJ). Neither the RPA nor HSE06-D3(BJ) has its own spacings, on which that energy depends steeply.", "The LDA has no long-range dispersion. Its binding energies in an early sample of bilayers differ from r²SCAN+rVV10's by 34% (144 cases, mostly below, and 50% at worst).", "In an early sample, Quantum ESPRESSO differs from VASP by 7% (47 cases, mostly below, and at worst −9.9 against +1.9 mV) in the step, and 11% (56 cases, mostly below, and 18% at worst) in the bridge's energy. Each such percentage is the sum of the differences' sizes over the sum of the values'. A later case can differ by more than the sample's worst.", "A Janus layer's own step differs between the codes through Quantum ESPRESSO's potentials, which were made for PBE. In one MoSSe layer its step is 11% under VASP's with PseudoDojo's and 5% over with SG15's, while harder potentials move VASP's by under 2%.", "Band edges and gaps weren't checked against measurements. These methods' gaps, HSE06's included, are usually under a free layer's quasiparticle gap."], "layers_from_the_bottom": [{"layer": "MoSe₂", "structure": "trigonal prismatic (H)", "r²SCAN+rVV10": {"own_lattice_constant_A": 3.302, "strain_percent": 0.0, "size_of_its_own_step_V": 0.0}}], "symmetry": "The two hollow stackings are each other's mirror images, with the same energy and opposite dipoles. So only the first is listed, and the bridge and the eclipsed stacking have no vertical dipole.", "lattice_constant_A": {"r²SCAN+rVV10": 3.302, "rev-vdW-DF2": 3.294, "optB86b-vdW": 3.291, "LDA": 3.244}, "stackings": {"first hollow": {"sites": "AbA BcB", "spacing_A": {"r²SCAN+rVV10": 3.191, "rev-vdW-DF2": 3.089, "optB86b-vdW": 3.1, "LDA": 2.979}, "potential's_step_mV": {"r²SCAN+rVV10": -55.2, "rev-vdW-DF2": -61.7, "optB86b-vdW": -59.6, "LDA": -77.4, "HSE06-D3(BJ)": -53.5}, "upward_force_left_on_the_upper_layer_eV_per_A_per_cell": {"HSE06-D3(BJ)": -0.166}, "electrons_moved_up_1e12_per_cm2": {"r²SCAN+rVV10": [1.71]}, "rise_of_the_mean_potential_at_the_atoms_between_the_layers_mV": {"r²SCAN+rVV10": -52.8, "rev-vdW-DF2": -58.7, "rev-vdW-DF2 with spin–orbit coupling": -58.6, "optB86b-vdW": -56.5, "LDA": -72.9, "HSE06": -51.6}, "shear_mode_of_rigid_layers_per_cm": {"r²SCAN+rVV10": 17.9, "optB86b-vdW": 19.3, "LDA": 21.8}, "breathing_mode_of_rigid_layers_per_cm": {"r²SCAN+rVV10": 31.3, "rev-vdW-DF2": 32.7, "optB86b-vdW": 32.3, "LDA": 33.6}, "gap_eV": {"r²SCAN+rVV10": 1.3, "rev-vdW-DF2": 1.128, "rev-vdW-DF2 with spin–orbit coupling": 1.107, "optB86b-vdW": 1.152, "LDA": 1.054, "HSE06": 1.697}, "valence_and_conduction_edges_against_the_vacuum_above_eV": {"r²SCAN+rVV10": [-5.359, -4.058], "rev-vdW-DF2": [-5.333, -4.205], "rev-vdW-DF2 with spin–orbit coupling": [-5.319, -4.212], "optB86b-vdW": [-5.298, -4.146], "LDA": [-5.29, -4.236], "HSE06": [-5.563, -3.866]}, "their_places": {"r²SCAN+rVV10": ["Γ, with 47% and 53% on the layers from the bottom", "K, with 100% and 0% on the layers from the bottom"], "rev-vdW-DF2 with spin–orbit coupling": ["Γ, with 47% and 53% on the layers from the bottom", "0.56 of the way from Γ to K, with 59% and 41% on the layers from the bottom"], "HSE06": ["Γ, with 47% and 53% on the layers from the bottom", "K, with 100% and 0% on the layers from the bottom"]}, "splitting_of_the_top_two_filled_levels_at_K_meV": {"r²SCAN+rVV10": 60.0, "rev-vdW-DF2": 68.0, "rev-vdW-DF2 with spin–orbit coupling": 69.0, "optB86b-vdW": 65.0, "LDA": 87.0, "HSE06": 59.0}}, "bridge": {"sites": "midway between the hollows", "energy_over_the_first_hollow_meV_per_cell": {"r²SCAN+rVV10": 18.21, "LDA": 24.53, "HSE06-D3(BJ)": 31.59}, "spacing_A": {"r²SCAN+rVV10": 3.292, "LDA": 3.121}, "upward_force_left_on_the_upper_layer_eV_per_A_per_cell": {"HSE06-D3(BJ)": -0.151}}, "eclipsed": {"sites": "AbA AbA", "energy_over_the_first_hollow_meV_per_cell": {"r²SCAN+rVV10": 89.41, "LDA": 95.57, "HSE06-D3(BJ)": 153.23}, "spacing_A": {"r²SCAN+rVV10": 3.773, "rev-vdW-DF2": 3.706, "optB86b-vdW": 3.712, "LDA": 3.699}, "upward_force_left_on_the_upper_layer_eV_per_A_per_cell": {"HSE06-D3(BJ)": -0.117}}}, "sliding_between_the_hollows": {"change_in_the_step_from_the_first_to_the_second_mV": {"r²SCAN+rVV10": 110.4, "rev-vdW-DF2": 123.4, "optB86b-vdW": 119.1, "LDA": 154.9, "HSE06-D3(BJ)": 107.0}, "half_the_change_in_polarisation_pC_per_m": {"r²SCAN+rVV10": 0.489, "rev-vdW-DF2": 0.546, "optB86b-vdW": 0.527, "LDA": 0.686, "HSE06-D3(BJ)": 0.474}, "methods_agree_on_that_change's_sign": "yes", "barrier_from_the_lower_hollow_meV_per_cell": {"r²SCAN+rVV10": 18.21, "LDA": 24.53}, "barrier_from_the_lower_hollow_meV_per_A2": {"r²SCAN+rVV10": 1.928, "LDA": 2.691}, "largest_shear_stress_out_of_the_lower_hollow_MPa": {"r²SCAN+rVV10": 508.0, "LDA": 733.0}}, "lone_wall_between_opposite_domains": {"model": "These are worked out from each method's sliding curve and the layer's stiffness, by the continuum Frenkel–Kontorova model of two flat sheets that share the strain, and not from a cell with a wall in it. A shear wall runs along the slip, and a tensile one across it. The width is the slip over its steepest gradient.", "layer's_C11_and_C12_N_per_m": {"r²SCAN+rVV10": [121.0, 28.0], "rev-vdW-DF2": [115.6, 25.0], "optB86b-vdW": [116.4, 25.3], "LDA": [124.4, 26.0]}, "shear_wall's_energy_eV_per_nm": {"r²SCAN+rVV10": 0.948, "optB86b-vdW": 0.995, "LDA": 1.146}, "shear_wall's_width_nm": {"r²SCAN+rVV10": 3.7, "optB86b-vdW": 3.45, "LDA": 3.16}, "tensile_wall's_energy_eV_per_nm": {"r²SCAN+rVV10": 1.529, "optB86b-vdW": 1.59, "LDA": 1.822}, "tensile_wall's_width_nm": {"r²SCAN+rVV10": 5.97, "optB86b-vdW": 5.51, "LDA": 5.03}}, "r²SCAN+rVV10_along_the_long_diagonal": {"shift_from_the_eclipsed_stacking_A": [0.0, 0.953, 1.907, 2.383, 2.86], "energy_meV_per_cell": [89.41, 55.37, 0.0, 10.26, 18.21], "spacing_A": [3.773, 3.534, 3.191, 3.248, 3.292], "potential's_step_mV": [0.0, -9.6, -55.2, -35.8, 0.0]}, "r²SCAN+rVV10_structure_in_the_first_hollow": {"cell_A": [[2.8598, -1.6511, 0.0], [2.8598, 1.6511, 0.0], [0.0, 0.0, 24.0]], "fractional_positions": {"Se": "0.0000 0.0000 0.2952; 0.0000 0.0000 0.4335; 0.3333 0.3333 0.5665; 0.3333 0.3333 0.7048", "Mo": "0.3333 0.3333 0.3643; 0.6667 0.6667 0.6356"}}, "run_times": ["r²SCAN+rVV10 relaxation in VASP, 5 runs (3 to 6 atoms): 43 to 357 s each on 8 vCPUs (AMD EPYC).", "r²SCAN+rVV10 relaxation in VASP, 6 runs (3 to 6 atoms): 89 to 630 s each on 16 vCPUs (AMD EPYC, Intel Xeon).", "r²SCAN+rVV10 single point and bands in VASP (6 atoms): 137 s on 16 vCPUs (AMD EPYC).", "r²SCAN+rVV10 single points in VASP (6 atoms): 437 s on 8 vCPUs (AMD EPYC).", "rev-vdW-DF2 relaxation in VASP, 9 runs (3 to 6 atoms): 32 to 333 s each on 8 vCPUs (AMD EPYC, Intel Xeon).", "rev-vdW-DF2 single point and bands in VASP (6 atoms): 112 s on 8 vCPUs (Intel Xeon).", "rev-vdW-DF2 single point and bands with spin–orbit coupling in VASP (6 atoms): 219 s on 16 vCPUs (AMD EPYC).", "rev-vdW-DF2 single points in VASP (6 atoms): 272 s on 8 vCPUs (AMD EPYC).", "optB86b-vdW relaxation in VASP, 9 runs (3 to 6 atoms): 19 to 313 s each on 8 vCPUs (AMD EPYC, Intel Xeon).", "optB86b-vdW single point and bands in VASP (6 atoms): 69 s on 8 vCPUs (AMD EPYC).", "optB86b-vdW single points in VASP (6 atoms): 218 s on 8 vCPUs (AMD EPYC).", "LDA relaxation in VASP, 9 runs (3 to 6 atoms): 19 to 314 s each on 8 vCPUs (AMD EPYC, Intel Xeon).", "LDA single point and bands in VASP (6 atoms): 99 s on 8 vCPUs (AMD EPYC).", "LDA single points in VASP (6 atoms): 1,264 s on 8 vCPUs (AMD EPYC).", "HSE06-D3(BJ) single point in VASP, 3 runs (6 atoms): 660 to 875 s each on 32 vCPUs (AMD EPYC).", "r²SCAN+rVV10 single points with spin in VASP (6 atoms): 412 s on 8 vCPUs (AMD EPYC).", "r²SCAN+rVV10 single points of the layers, together and alone, in VASP (6 atoms): 857 s on 8 vCPUs (AMD EPYC)."]}